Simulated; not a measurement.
{"formula": "Cs3InI4", "space_group": "Cmmm", "property": "refractive index and optical absorption", "method": {"name": "r²SCAN+rVV10 by independent particles, moved to HSE06's gap, without excitons, local fields, phonons or spin–orbit coupling", "program": "dft", "known_error": "In our tests on 54 crystals with direct gaps over 1.2 eV, it missed the refractive index measured below the gap by 3% on average, while Abbe numbers were about a quarter too high, and absorption near the edge was often only half the measured."}, "notes": ["If p, d or f levels of I form a band edge, spin–orbit coupling mixes them, which can shrink the spread between polarisations.", "The onsets share the error of HSE06's gap. In our tests on 31 oxides and halides of Zn, Cd, Ga, In, Ge, Sn or Sb, HSE06's gap was nearly always narrower than the measured one, by 0.55 eV on average.", "Coordinates of k are in the reciprocal axes of the conventional cell.", "The remaining notes are on the crystal's structure and ground state.", "The gap of a halide in r²SCAN+rVV10 is typically 25 to 35% too narrow, by our tests."], "caution": "Some of these results are doubtful; see the notes after them.", "values": {"refractive_index_at_long_wavelengths": 1.86, "electronic_permittivity": 3.47, "refractive_index_at_589_nm": 1.94, "refractive_index_at_589_nm_by_polarisation": {"along a": 1.93, "along b": 1.94, "along c": 1.94}, "birefringence_at_long_wavelengths": 0.013, "birefringence_at_589_nm": 0.016, "abbe_number": 16, "onset_of_direct_absorption_at_1_per_μm_eV": 3.79, "onset_above_band_gap_eV": 0.12, "onset_of_direct_absorption_at_10_per_μm_eV": 4.22, "direct_absorption_at_589_nm_per_μm": 0, "efficiency_of_an_ideal_solar_cell_0.5_μm_thick_by_direct_absorption_percent": 0.3}, "structure": {"cell": {"a": 10.584, "b": 14.964, "c": 5.3}, "sites": [["Cs", "2a", 0, 0, 0], ["Cs", "4f", 0.25, 0.25, 0.5], ["In", "2b", 0.5, 0, 0], ["I", "4h", 0.2697, 0, 0.5], ["I", "4i", 0, 0.2615, 0]], "relaxed_in": "r²SCAN+rVV10", "starting_structure": "a calculated one from the Alexandria database"}, "ground_state": {"method": "r²SCAN+rVV10", "program": "dft", "energy_above_hull_meV_per_atom": 66, "magnetic_order": "none"}, "notes_on_the_results": {"notes": ["Every transition is moved up by 0.46 eV, which makes the least direct gap 3.77 eV, as in HSE06. The band gap in HSE06 is 3.67 eV, and without phonons nothing is absorbed between the two.", "The transition across r²SCAN+rVV10's least direct gap, at the zone-boundary point k = (0.5, 0.5, 0), is allowed: its Kane energy 2|p|²/m is 1.12 eV, as a mean over polarisations (2.9 along a, 0.47 along b and 0.00 along c).", "Some polarisation reaches 1 per μm at 3.77 eV, and at 4.06 eV all of them do, a spread of 0.29 eV. By axis, it is first reached at 3.77 eV along a, 3.98 eV along b and 4.06 eV along c.", "Up to 11 eV, the mean ε₂, smoothed by 0.1 eV, has peaks of 3.6 at 4.8 eV, 6.7 at 5.6 eV and 3.8 at 7.9 eV.", "Spin–orbit coupling, which is left out, narrows the least direct gap by 0.11 eV, and may move the onsets by as much."]}, "run_times": {"this_property": ["HSE06 single point with band energies (8 atoms, 12 k-points, bands at 4 k-points): 15 s on 16 vCPUs (Intel Xeon).", "r²SCAN+rVV10 single point with independent-particle optics (8 atoms, 54 k-points, 122 bands, k·p interpolation between the k-points): 1.8 min on 4 vCPUs (Intel Xeon).", "r²SCAN+rVV10 single point with independent-particle optics (8 atoms, 54 k-points, 1 k-point for the optics, 25 empty bands): 48 s on 4 vCPUs (Intel Xeon).", "Together these used 14 vCPU-minutes."]}}